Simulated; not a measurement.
{"formula": "MnAlSi", "space_group": "I4mm", "property": "self-trapping of a carrier as a small polaron", "of": {"carrier": "electron"}, "method": {"name": "r²SCAN supercell at one k-point, searched from several distortions in PBEsol, with the carrier's self-interaction avoided by taking its energy from an orbital of the distorted, neutral cell and its forces from a run with a twentieth of it", "program": "VASP 6.6.1, with our DFT code for the permittivities", "known_error": "In 34 cases in oxides and halides, of which only three were free holes, it agreed with measurement on whether a carrier traps itself."}, "notes": ["A starting distortion around a single atom was calculated for Mn, and for no other element.", "The remaining notes are on the crystal's structure and ground state.", "In an intermetallic compound, boride, carbide or silicide of a transition metal, the gap in r²SCAN can be too wide as well as too narrow."], "structure": {"cell": {"a": 2.998, "c": 7.925}, "sites": [["Mn", "2a", 0, 0, 0], ["Al", "2a", 0, 0, 0.3272], ["Si", "2a", 0, 0, 0.6419]], "relaxed_in": "r²SCAN", "starting_structure": "a calculated one from the Alexandria database"}, "values": {"trapping_energy_eV": 0.0}, "ground_state": {"method": "r²SCAN", "program": "our DFT code", "energy_above_hull_meV_per_atom": 30, "magnetic_order": "none"}, "notes_on_the_results": {"notes": ["The supercell has 60 atoms, and its images lie 9.5 Å apart. In that cell, at one mean-value k-point, away from Γ, VASP relaxed two starting distortions with PBEsol, in which none bound the electron, and then the likeliest of them with r²SCAN. In r²SCAN, at that k-point, the undistorted cell's lowest empty orbital is 88% on Mn and 8% on Si, counting only what lies within spheres about the atoms, which would miss much of it if it is s-like.", "No self-trapped electron was found. From the likeliest starting structure it spread too far to count as localised in both functionals, even when the forces that it exerts on the atoms were artificially increased. So the trapping energy is given as 0. A large polaron, wider than the cell, isn't ruled out.", "The remaining notes are on the crystal's structure and ground state.", "The crystal lies 30 meV per atom above another structure of this formula, one from our own calculations in space group P4/nmm."]}, "run_times": {"this_property": ["Our DFT code, r²SCAN single point (3 atoms, 243 k-points): 5 s on 4 vCPUs (AMD EPYC).", "Our DFT code, r²SCAN DFPT Γ-point phonons, permittivity and Born charges with their ground state (3 atoms, 800 k-points, further k-points of its own for the field's response): 6 s on 16 vCPUs (AMD EPYC)."]}}